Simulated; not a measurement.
{"formula": "Na2Sr3CeS6", "space_group": "C2/m", "property": "effective masses", "method": {"name": "r²SCAN+rVV10 without spin–orbit coupling or phonons, as the bare bands' conductivity masses, averaged over each edge's carriers at 300 K", "program": "The DFT code and BoltzTraP2 26.3.1"}, "notes": ["A carrier's mass is the harmonic mean over directions.", "The distance to the next band is the least at one k-point, among the states within 0.1 eV of the edge.", "A density-of-states mass gives the effective density of states at 300 K, and can lie under the conductivity mass where a band isn't parabolic.", "Values are capped at 50 mₑ. A heavier mass is only rough, and the interpolation's noise can make it far too light.", "Coordinates of k are in the reciprocal axes of the conventional cell.", "The remaining notes are on the crystal's structure and ground state.", "r²SCAN leaves the 4f electron of trivalent Ce at the Fermi level, which can make an insulator a metal. A partly filled 4f shell has several states in r²SCAN, and a calculation can end in one that is up to 0.1 eV per atom above the lowest.", "The gap in r²SCAN+rVV10 is typically 20 to 30% too narrow, by our tests."], "caution": "Some of these results are doubtful; see the notes after them.", "values": {"electron_mass_mₑ": "over 50", "electron_masses_by_direction_mₑ": {"at 6° from c": "over 50", "at 6° from the normal to the bc plane": "over 50", "along b": "over 50"}, "electron_density_of_states_mass_mₑ": 37, "effective_density_of_conduction_states_at_300_K_per_cm3": 5.6e+21, "conduction_bottom_at": "zone-boundary point k = (0, 1, 0.5)", "distance_to_the_next_conduction_band_eV": 0.14, "hole_mass_mₑ": 2.9, "hole_masses_by_direction_mₑ": {"at 3° from a": 1.9, "along b": 3.2, "at 3° from the normal to the ab plane": 4.7}, "hole_density_of_states_mass_mₑ": 3.9, "effective_density_of_valence_states_at_300_K_per_cm3": 1.9e+20, "valence_top_at": "Γ", "distance_to_the_next_valence_band_eV": 0.0}, "structure": {"cell": {"a": 7.198, "b": 12.453, "c": 7.111, "beta": 109.54}, "sites": [["Na", "4g", 0, 0.1652, 0], ["Sr", "2c", 0, 0, 0.5], ["Sr", "4h", 0, 0.3279, 0.5], ["Ce", "2b", 0, 0.5, 0], ["S", "4i", 0.2668, 0, 0.2374], ["S", "8j", 0.237, 0.3422, 0.237]], "relaxed_in": "r²SCAN+rVV10", "starting_structure": "a calculated one from the Alexandria database"}, "ground_state": {"method": "r²SCAN+rVV10", "program": "dft", "energy_above_hull_meV_per_atom": 26, "magnetic_order": "none"}, "notes_on_the_results": {"notes": ["Electrons, whose edge lies at the zone-boundary point k = (0, 1, 0.5): 1200 mₑ at 6° from c, 2200 at 6° from the normal to the bc plane and 3000 along b, with a harmonic mean of 1900. Their density-of-states mass, with all bands and valleys, is 36.6 mₑ. At the edge's own wavevector, the next band lies 0.15 eV higher. Among the states within 0.1 eV of the edge, that vertical distance falls to about 0.14 eV.", "HSE06 puts the conduction bottom at zone-boundary point k = (0, 0, 0.5), so the electrons' masses may differ from these.", "The gap of these bands, 1.37 eV, is well under HSE06's with spin–orbit coupling, 2.32, so their edges may be other states than the real ones, or have other shapes.", "The conduction band may be cerium's 4f, which r²SCAN misplaces.", "The remaining notes are on the crystal's structure and ground state.", "Its Ce comes out tetravalent, with no moment, which is doubtful in a compound without N, O, F or Cl: in our tests Ce was trivalent in all 30 such compounds that had a gap and a measured structure, though most of their formulas ask for that. So the real crystal, if it exists, may have moments on Ce, and then a narrower gap or none, whatever the method's usual error."], "on_the_method": {"known_error": "We have no test on bands as narrow as its electrons', whose masses depend strongly on the functional, and whose real carriers often hop as small polarons."}}, "run_times": {"this_property": ["r²SCAN+rVV10 single point with band energies, 5 runs (12 atoms, 36 k-points): from 6 s (bands at 63 k-points) to 26 s (bands at 320 k-points) on 16 vCPUs, summing to 92 s.", "r²SCAN+rVV10 single point with band energies, 2 runs (12 atoms, 36 k-points): 8 s (bands at 1 k-point) and 16 s (bands at 28 k-points) on 4 vCPUs (Intel Xeon).", "BoltzTraP2, band interpolation and Boltzmann transport (12 atoms, 13 bands, 612 irreducible k-points): 38 s on 4 vCPUs (AMD EPYC).", "Together these used 29 vCPU-minutes."]}}